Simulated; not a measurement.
{"formula": "Ce3Ru4Al12", "space_group": "P6_3/mmc", "property": "altermagnetism and spin splitting", "method": {"name": "r²SCAN", "program": "dft", "known_error": "Its classing of a given order agreed with a second analysis for all 137 antiferromagnets in our tests, so it is as sure as the calculated order and structure."}, "notes": ["The remaining notes are on the crystal's structure and ground state.", "r²SCAN leaves the 4f electron of trivalent Ce at the Fermi level, which can make an insulator a metal. A partly filled 4f shell has several states in r²SCAN, and a calculation can end in one that is up to 0.1 eV per atom above the lowest.", "r²SCAN can give a metal moments that are too large, or that the real one lacks, and can choose the wrong order."], "values": {"is_altermagnet": false, "largest_spin_moment_within_a_sphere_μB": 0.63, "best_other_order_less_best_altermagnet_meV_per_magnetic_atom": -16}, "structure": {"cell": {"a": 8.858, "c": 9.534}, "sites": [["Ce", "6h", 0.1935, 0.387, 0.25], ["Ru", "2a", 0, 0, 0], ["Ru", "6g", 0.5, 0, 0], ["Al", "2b", 0, 0, 0.25], ["Al", "4f", "1/3", "2/3", 0.0028], ["Al", "6h", 0.5618, 0.1236, 0.25], ["Al", "12k", 0.162, 0.324, 0.5777]], "relaxed_in": "r²SCAN", "starting_structure": "a measured one from the Crystallography Open Database"}, "ground_state": {"method": "r²SCAN", "program": "dft", "energy_above_hull_meV_per_atom": 0, "magnetic_order": "antiferromagnetic"}, "notes_on_the_results": {"notes": ["In the calculated order, spins are parallel out to 5.14 Å, and opposed in all of the Ce–Ce pairs at 5.62 Å and in all at 6.73 Å. The real crystal's pattern can be another.", "It isn't an altermagnet, since an inversion takes one spin's atoms to the other's, which makes the two spins' bands the same at every k-point. Of the orders that were searched, the best altermagnet lies 16 meV per Ce higher. That compares the best order of each sort on the structure and k-points of the search's rougher runs, and so leaves out what each gains by relaxing."]}}